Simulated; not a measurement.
{"formula": "Zr2CuZn3", "space_group": "P6_3/mmc", "property": "plasma frequency and Fermi velocity", "method": {"name": "r²SCAN", "program": "The DFT code and BoltzTraP2 26.3.1", "known_error": "In our tests on 28 metals, its plasma frequencies missed the measured ones by 13% in the median and were mostly too high, most of all in the magnets Fe and FeSn, at 1.7 and 2.6 times the measured."}, "notes": ["BoltzTraP2 interpolated the bands from 1440 irreducible k-points. The sums over the Fermi surface are at 300 K, without spin–orbit coupling. The plasma frequency is Drude's, unscreened. All electrons are taken to have one mean free path λ, which isn't calculated. Correlations that make electrons heavier are left out.", "These are the figures of the magnetic order that is given, and can change much with that order.", "The remaining notes are on the crystal's structure and ground state.", "r²SCAN can give a metal moments that are too large, or that the real one lacks, and can choose the wrong order."], "structure": {"cell": {"a": 5.19, "c": 8.33}, "sites": [["Zr", "4f", "1/3", "2/3", 0.063], ["Cu", "2a", 0, 0, 0], ["Zn", "6h", 0.8327, 0.6654, 0.25]], "relaxed_in": "r²SCAN", "starting_structure": "a calculated one from the Alexandria database"}, "values": {"plasma_frequency_eV": 3.69, "rms_fermi_velocity_1e5_m_per_s": 4.35, "resistivity_times_mean_free_path_1e-16_ohm_m2": 16.8, "lowest_plasma_frequency_eV": 3.02, "highest_plasma_frequency_eV": 3.98, "resistivity_times_mean_free_path_along_best_axis_1e-16_ohm_m2": 14.4, "resistivity_times_mean_free_path_along_worst_axis_1e-16_ohm_m2": 25.1, "spin_polarisation_of_current_percent": -16}, "ground_state": {"method": "r²SCAN", "program": "dft", "energy_above_hull_meV_per_atom": 21, "magnetic_order": "ferromagnetic"}, "notes_on_the_results": {"notes": ["The plasma frequency is 3.98 eV in the ab plane and 3.02 along c, with a root mean square of 3.69.", "The resistivity times λ is 14.4 × 10⁻¹⁶ Ω m² in the ab plane and 25.1 along c, with a harmonic mean of 16.8.", "The mean plasma frequency is 2.40 eV for the majority spin and 2.81 eV for the minority spin, which add in squares. In these sums the two spins have 0.23 and 0.21 states per eV and atom, with root-mean-square velocities of 3.91 and 4.78 × 10⁵ m/s. With one relaxation time, the current's spin polarisation is 16%, in favour of the minority spin."]}, "run_times": {"this_property": ["r²SCAN single point with band energies, 11 runs (12 atoms, 600 k-points, spin-polarised): from 19 s (bands at 105 k-points) to 57 s (bands at 320 k-points) on 16 vCPUs (AMD EPYC), summing to 6.8 min.", "BoltzTraP2, band interpolation and Boltzmann transport, 5 runs (12 atoms, 15 bands): from 5 s (48 irreducible k-points) to 26 s (1,440 irreducible k-points) on 4 vCPUs (AMD EPYC), summing to 53 s.", "Together these used 1.9 vCPU-hours."]}}